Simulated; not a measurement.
{"formula": "SrCaMnRuO6", "space_group": "P2_1", "property": "relaxed structure and formation energy", "method": {"name": "r²SCAN+U (U = 1.7 eV on Mn)", "program": "dft", "known_error": "On oxides and halides with a U in our tests, it missed measured formation enthalpies by 0.03 eV per atom and volumes by 1% on average. Its competing phases and elements may have used any of our builds. Put on one zero, their energies agreed within 0.13 meV per atom in nine of ten, but about one magnetic run in fifty ended in another state."}, "notes": ["A learned potential took the relaxation's first steps, and DFT finished it. No distortion of lower symmetry was looked for, except any that an order of spins or orbitals brings, so the crystal may be unstable against one.", "The hull is built from a list of measured and predicted phases of these elements, in the same method. Most of those were relaxed by a learned potential and then loosely by DFT, which in a few left the potential's cell as it was.", "The energies of the metals with a U, and of O₂, F₂ and Cl₂, each have a shift that is fitted to measured formation enthalpies.", "The states at the Fermi level are averaged over about 0.1 eV.", "A label such as O1 counts that element's sites, in the structure's order.", "Our list of phases has no other structure of this formula, so none was compared.", "The relaxed crystal is itself among the listed phases, one from the Materials Project.", "The calculation leaves out spin–orbit coupling, which is strong on Ru, and can change or remove the moments, and with them the order and any gap.", "r²SCAN+U can choose the wrong magnetic order, or give one to a crystal that really has none."], "caution": "Some of these results are doubtful; see the notes after them.", "values": {"formation_energy_eV_per_atom": -2.35, "energy_above_hull_meV_per_atom": 19, "band_gap_eV": 0.0, "states_at_fermi_level_per_eV_per_atom": 0.09, "unenhanced_sommerfeld_coefficient_mJ_per_K2_per_mol_of_atoms": 0.22, "density_g_per_cm3": 5.44, "volume_Å3_per_atom": 11.59, "magnetic_order": "ferrimagnetic", "kind_of_order_is_decided_in_this_method": true, "net_moment_μB_per_formula_unit": 1.0, "dimensions_of_bonding": 3, "is_polar": true, "nearest_neighbours_Å": {"Mn–O": 1.89, "Ru–O": 1.94, "Ca–O": 2.38, "Sr–O": 2.45}, "neighbours": {"Sr": "10 O at 2.45 to 3.07 Å [2 more O at 3.25 to 3.27 Å]", "Ca": "8 O at 2.38 to 2.66 Å [4 more O at 3.17 to 3.23 Å]", "Mn": "6 O at 1.89 to 2.05 Å [MnO₆ octahedron]", "Ru": "6 O at 1.94 to 1.99 Å [RuO₆ octahedron]", "O1 and O2": "1 Ru at 1.94 Å, 1 Mn at 2.02 to 2.03 Å (Ru–O–Mn 158 to 159°), 2 Sr at 2.45 to 2.68 Å and 1 Ca at 2.62 to 2.66 Å", "O3": "1 Mn at 1.89 Å, 1 Ru at 1.95 Å (Mn–O–Ru 153°) and 2 Ca at 2.38 and 2.47 Å", "O4": "1 Mn at 1.93 Å, 1 Ru at 1.99 Å (Mn–O–Ru 160°) and 4 Sr (2 at 2.46 to 2.59 and 2 at 3.01 to 3.07 Å)", "O5 and O6": "1 Ru at 1.96 to 1.97 Å, 1 Mn at 2.04 to 2.05 Å (Ru–O–Mn 156°), 2 Ca at 2.40 to 2.55 Å and 1 Sr at 2.75 to 2.77 Å"}, "shortest_distances_of_other_pairs_Å": {"Ca–Ru": 3.14, "Ca–Mn": 3.16, "Sr–Mn": 3.24, "Sr–Ru": 3.25, "Mn–Ru": 3.73, "Sr–Ca": 3.81, "Ca–Ca": 3.84, "Sr–Sr": 3.87}, "lowest_mixture_of_other_formulas": [{"formula": "Ca2MnRuO6", "space_group": "P2_1/c", "share_of_atoms": 0.5, "formation_energy_eV_per_atom": -2.373, "structure_is_from": "the Materials Project"}, {"formula": "Sr2MnRuO6", "space_group": "I4/m", "share_of_atoms": 0.5, "formation_energy_eV_per_atom": -2.365, "structure_is_from": "the Materials Project"}], "energy_above_that_mixture_meV_per_atom": 19}, "structure": {"cell": {"a": 5.506, "b": 5.547, "c": 7.593, "beta": 90.4}, "sites": [["Sr", "2a", 0.2451, 0, 0.0001], ["Ca", "2a", 0.2582, 0.0729, 0.4997], ["Mn", "2a", 0.2481, 0.5308, 0.7462], ["Ru", "2a", 0.2483, 0.5302, 0.2548], ["O", "2a", 0.0278, 0.2425, 0.7801], ["O", "2a", 0.0401, 0.2506, 0.2209], ["O", "2a", 0.1685, 0.5085, 0.5043], ["O", "2a", 0.3104, 0.5381, 0.9966], ["O", "2a", 0.461, 0.8085, 0.2966], ["O", "2a", 0.4704, 0.8179, 0.704]], "relaxed_in": "r²SCAN+U (U = 1.7 eV on Mn)", "before_relaxation": {"source": "a calculated one from the Materials Project", "space_group": "P2_1", "cell": {"a": 5.643, "b": 5.692, "c": 7.648, "beta": 90.61}, "sites": [["Sr", "2a", 0.2459, 0, 0.0001], ["Ca", "2a", 0.255, 0.0783, 0.4994], ["Mn", "2a", 0.2484, 0.535, 0.7464], ["Ru", "2a", 0.2488, 0.5344, 0.2556], ["O", "2a", 0.0272, 0.2384, 0.7793], ["O", "2a", 0.0478, 0.2529, 0.2197], ["O", "2a", 0.1621, 0.5045, 0.5053], ["O", "2a", 0.3181, 0.5453, 0.9973], ["O", "2a", 0.4526, 0.8139, 0.2966], ["O", "2a", 0.469, 0.8316, 0.704]]}}, "notes_on_the_results": {"notes": ["Through its 10 O, Sr shares faces with 2 Sr, 2 Mn and 2 Ru, edges with 2 Sr, 2 Ca, 2 Mn and 2 Ru, and corners with 4 Sr and 4 Ca. Through its 8 O, Ca shares faces with 1 Mn and 1 Ru, edges with 2 Sr, 2 Ca, 2 Mn and 2 Ru, and corners with 4 Sr, 2 Ca, 1 Mn and 1 Ru. Through its 6 O, Mn shares faces with 2 Sr and 1 Ca, edges with 2 Sr and 2 Ca, and corners with 1 Ca and 6 Ru. Through its 6 O, Ru shares faces with 2 Sr and 1 Ca, edges with 2 Sr and 2 Ca, and corners with 1 Ca and 6 Mn.", "The formation energy is relative to fcc Sr (ferromagnetic in r²SCAN, unlike the real metal; the moments lower that metal by about 8 meV per Sr atom), fcc Ca, Mn's fitted energy, hcp Ru and O₂'s fitted energy.", "Occupations of the d shells' natural orbitals, out of 1 for each spin, with U = 1.7 eV on Mn: Mn, majority 0.99 × 3, 0.87, 0.52 and minority 0.23, 0.17, 0.11, 0.10, 0.08.", "The electrons with a U may settle in several states, and this is the lowest that a search found in this cell.", "Its electrons could fill whole bands, but these overlap the next by at least 0.99 eV.", "The crystal comes out as a metal with its U, which suits insulators: a U favours moments, and an order of charges or orbitals that would open a gap can be missed."]}, "run_times": {"relaxation_and_ground_state": ["The learned potential PET-OMat, first guess at the structure, which DFT may not use (20 atoms): 8 s on 4 vCPUs (AMD EPYC).", "r²SCAN+U single point, 4 runs (20 atoms, spin-polarised): from 23 s (24 k-points, light settings) to 39 s (36 k-points) on 4 vCPUs (AMD EPYC), summing to 2.0 min.", "r²SCAN+U single point, 24 runs (spin-polarised): from 21 s (20 atoms, 120 k-points, light settings) to 1.9 min (40 atoms, 196 k-points) on 16 vCPUs (AMD EPYC), summing to 16 min.", "r²SCAN+U search for the lowest filling of the orbitals, 2 runs (20 atoms, 12 k-points, spin-polarised, light settings): 21 to 47 s each on 4 vCPUs (AMD EPYC).", "r²SCAN+U relaxation, 5 runs (spin-polarised): from 70 s (20 atoms, 160 k-points, 7 steps) to 1.9 min (40 atoms, 100 k-points, 5 steps) on 16 vCPUs (AMD EPYC), summing to 7.1 min.", "r²SCAN+U single point with band energies, 2 runs (20 atoms, 392 k-points, spin-polarised): 79 s (bands at 52 k-points) and 94 s (bands at 273 k-points) on 16 vCPUs (AMD EPYC).", "Together these used 7.2 vCPU-hours."]}}